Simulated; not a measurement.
{"formula": "LaNi3In6", "space_group": "Pmmn", "property": "relaxed structure and formation energy", "method": {"name": "r²SCAN", "program": "dft", "known_error": "On alloys and other crystals with few anions or none in our tests, it missed measured formation enthalpies by 0.05 eV per atom and volumes by 1.5% on average. Its competing phases and elements may have used one too. Put on one zero, their energies agreed within 0.13 meV per atom in nine of ten, but about one magnetic run in fifty ended in another state."}, "notes": ["A learned potential took the relaxation's first steps, and DFT finished it. No distortion of lower symmetry was looked for, except any that an order of spins or orbitals brings, so the crystal may be unstable against one.", "The hull is built from a list of measured and predicted phases of these elements, in the same method. Most of those were relaxed by a learned potential and then loosely by DFT, which in a few left the potential's cell as it was.", "In our tests the cohesive energies of 22 transition metals missed by 0.4 eV per atom on average, and a compound carries its elements' errors in proportion.", "The states at the Fermi level are averaged over about 0.1 eV.", "A label such as Ni1 counts that element's sites, in the structure's order.", "The formation energy is relative to double hcp La, ferromagnetic fcc Ni and tetragonal In.", "Our list of phases has no other structure of this formula, so none was compared."], "structure": {"origin_choice": 2, "cell": {"a": 4.383, "b": 7.573, "c": 12.131}, "sites": [["La", "2a", 0.25, 0.25, 0.1784], ["Ni", "2b", 0.25, 0.75, 0.0362], ["Ni", "4e", 0.25, 0.5758, 0.4341], ["In", "2a", 0.25, 0.25, 0.489], ["In", "2b", 0.25, 0.75, 0.25], ["In", "4e", 0.25, 0.0521, 0.9173], ["In", "4e", 0.25, 0.5439, 0.6592]], "relaxed_in": "r²SCAN", "before_relaxation": {"source": "a calculated one from the Materials Project", "space_group": "Pmmn", "origin_choice": 2, "cell": {"a": 4.423, "b": 7.65, "c": 11.969}, "sites": [["La", "2a", 0.25, 0.25, 0.1773], ["Ni", "2b", 0.25, 0.75, 0.033], ["Ni", "4e", 0.25, 0.5778, 0.4357], ["In", "2a", 0.25, 0.25, 0.4883], ["In", "2b", 0.25, 0.75, 0.2484], ["In", "4e", 0.25, 0.0516, 0.916], ["In", "4e", 0.25, 0.543, 0.6625]]}}, "values": {"formation_energy_eV_per_atom": -0.373, "energy_above_hull_meV_per_atom": 13, "cohesive_energy_eV_per_atom": 3.6, "band_gap_eV": 0.0, "states_at_fermi_level_per_eV_per_atom": 0.42, "unenhanced_sommerfeld_coefficient_mJ_per_K2_per_mol_of_atoms": 0.98, "density_g_per_cm3": 8.28, "volume_Å3_per_atom": 20.13, "magnetic_order": "none", "dimensions_of_bonding": 3, "is_polar": false, "nearest_neighbours_Å": {"Ni–In": 2.56, "La–In": 3.33}, "neighbours": {"La": "13 In at 3.33 to 3.88 Å and 2 Ni at 3.40 Å", "Ni1": "7 In (1 at 2.59, 2 at 2.70 and 4 at 2.71 Å) and 2 La at 3.40 Å", "Ni2": "7 In at 2.56 to 2.74 Å and 3 Ni (1 at 2.64 and 2 at 2.94 Å)", "In1": "6 Ni (2 at 2.56 and 4 at 2.72 Å), 6 In (2 at 3.04 and 4 at 3.24 Å) and 1 La at 3.77 Å", "In2": "3 Ni at 2.59 Å, 8 In (4 at 3.31 and 4 at 3.34 Å) and 2 La at 3.88 Å [2 more In at 3.85 Å]", "In3": "3 Ni (1 at 2.70 and 2 at 2.71 Å), 6 In at 3.00 to 3.34 Å and 3 La (2 at 3.37 and 1 at 3.50 Å)", "In4": "3 Ni (2 at 2.63 and 1 at 2.74 Å), 7 In at 3.04 to 3.31 Å and 2 La at 3.33 Å"}, "lowest_mixture_of_other_formulas": [{"formula": "LaNiIn4", "space_group": "Cmcm", "share_of_atoms": 0.6, "formation_energy_eV_per_atom": -0.494, "structure_is_from": "the Materials Project"}, {"formula": "NiIn", "space_group": "P6/mmm", "share_of_atoms": 0.4, "formation_energy_eV_per_atom": -0.222, "structure_is_from": "the Materials Project"}], "energy_above_that_mixture_meV_per_atom": 13}, "measured": ["Measured: volume 20.12 Å³/atom (diffraction)."], "notes_on_the_results": {"notes": ["The relaxed crystal is itself among the listed phases, one from the Materials Project, and the Materials Project or the COD lists a sample in its space group.", "No lower state came from starting with parallel or opposed spins."]}, "run_times": {"relaxation_and_ground_state": ["r²SCAN single point, 2 runs (20 atoms): 21 s (96 k-points, light settings) and 28 s (30 k-points, spin-polarised) on 4 vCPUs (AMD EPYC).", "r²SCAN single point, 9 runs (20 atoms): from 16 s to 33 s (both of those: 96 k-points, spin-polarised, light settings) on 16 vCPUs (AMD EPYC), summing to 3.0 min.", "r²SCAN relaxation (20 atoms, 135 k-points, 5 steps): 21 s on 16 vCPUs (AMD EPYC).", "r²SCAN single point with band energies (20 atoms, 112 k-points, bands at 126 k-points): 26 s on 16 vCPUs (AMD EPYC).", "Together these used 65 vCPU-minutes."]}}